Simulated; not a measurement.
{"formula": "ThAuSi", "space_group": "P-6m2", "property": "dilute substitutional solute", "of": {"solute": "P"}, "method": {"name": "r²SCAN supercell, relaxed in a fixed cell and corrected for its strain", "program": "dft", "known_error": "In pure non-magnetic metals, plain r²SCAN missed 22 measured heats of solution by 0.13 eV on average and up to 0.5, 32 changes of volume by 0.6 Å³ and up to 3.8, with transition metals' the worst, and 18 bindings with a vacancy by 0.07 eV and up to 0.2, and all three heats at saturation were 0.3 to 0.7 eV too high; no compound was checked."}, "notes": ["One atom of P took the place of one of Si or Au or Th in a supercell of 48 atoms that repeats every 11.2 Å, and the atoms were relaxed in the fixed cell. Each of three unlike sites was calculated.", "The values leave out spin–orbit coupling."], "structure": {"cell": {"a": 4.285, "c": 4.202}, "sites": [["Th", "1a", 0, 0, 0], ["Au", "1d", "1/3", "2/3", 0.5], ["Si", "1f", "2/3", "1/3", 0.5]], "relaxed_in": "r²SCAN", "starting_structure": "a measured one from the Crystallography Open Database"}, "values": {"replaces": "Si", "heat_of_solution_from_its_element_eV": -1.73, "chemical_potential_of_the_replaced_atom_for_that_heat_from_its_element_eV": -1.19, "heat_of_solution_at_saturation_eV": 0.73, "change_of_volume_Å3_per_solute_atom": -2.6}, "ground_state": {"method": "r²SCAN", "program": "dft", "energy_above_hull_meV_per_atom": 0, "magnetic_order": "none"}, "notes_on_the_results": {"notes": ["Its heat of solution on Si is −1.73 eV, counted from black P (space group Cmce; measured enthalpies usually start from red P or else from white P, which lies higher), so dissolving it gives off heat. That is for the growth of the host that favours the solute most, with a chemical potential, counted from the element at 0 K, of −1.19 eV for Si, in equilibrium with solid Th₃Si₂ from the Materials Project and solid Th₇Au₁₀ (structure by analogy). The heat would be −1.34 eV on Au and 1.18 eV on Th, in the growth that favours each. So those differences needn't be site preferences. The P prefers the site of Si to that of Au by 0.46 eV where the host is grown poorest in Si, the site of Si to that of Au by 0.17 eV where it is poorest in Au, and the site of Si to that of Au by 0.28 eV where it is poorest in Th. At saturation the heat on Si is 0.73 eV, with chemical potentials, counted from the elements at 0 K, of −1.60 eV for P and −0.33 eV for Si, in equilibrium with solid ThP from the Materials Project, solid Th₃Au₄Si₄ from Alexandria and solid Th₁₄Au₅₁ from the Materials Project. That heat depends on how stable solid Th₃Au₄Si₄ really is, for which only a predicted structure was used. The higher the heat at saturation, the less dissolves.", "With the P on Si, relaxing moves the nearest atoms: 3 Au by 0.03 Å outwards. The P stays on the site, and as nearest neighbours has 3 Au at 2.50 Å. By the cell's stress and the host's bulk modulus, each atom of P would shrink the crystal by 2.6 Å³, or 12% of a mean atom's volume. This state has no moments, and no run started with one on the solute.", "On Au the P would change the volume by −8.7 Å³, and has 3 Si at 2.50 Å. On Th it would change the volume by −2.5 Å³, ends 1.58 Å off the site, and has 2 Si at 2.48 Å.", "No site between the atoms was calculated. Each cell was relaxed again after the P had been pushed 0.3 Å off its place, so that no symmetry could hold it. That gained no more than 0.02 eV. A lower form may still have been missed. Zero-point motion and the entropy of vibrations are left out."]}, "run_times": {"this_property": ["Choice of a supercell: 2 s on 16 vCPUs (Intel Xeon).", "r²SCAN single point, 3 runs (3 atoms, 2,000 k-points): 15 to 29 s each on 4 vCPUs, summing to 68 s.", "r²SCAN single point, 3 runs (48 atoms, 5×5×5 k-mesh): 65 s to 2.4 min each on 16 vCPUs, summing to 4.8 min.", "r²SCAN relaxation in a fixed cell, 9 runs (48 atoms, 16 k-points): from 24 s (4 steps) to 71 s (12 steps) on 16 vCPUs, summing to 6.6 min.", "Together these used 3.1 vCPU-hours.", "Its runs, timed or not, include those on the perfect crystal, but not any shared ones behind its elements' energies and its competing phases."]}}